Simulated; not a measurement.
{"formula": "Ta2RuPt", "space_group": "C2/m", "property": "plasma frequency and Fermi velocity", "method": {"name": "r²SCAN", "program": "The DFT code and BoltzTraP2 26.3.1", "known_error": "In our tests on 28 metals, its plasma frequencies missed the measured ones by 13% in the median and were mostly too high, most of all in the magnets Fe and FeSn, at 1.7 and 2.6 times the measured."}, "notes": ["BoltzTraP2 interpolated the bands from 1234 irreducible k-points. The sums over the Fermi surface are at 300 K, without spin–orbit coupling. The plasma frequency is Drude's, unscreened. All electrons are taken to have one mean free path λ, which isn't calculated. Correlations that make electrons heavier are left out."], "structure": {"cell": {"a": 9.311, "b": 5.705, "c": 4.843, "beta": 92.44}, "sites": [["Ta", "8j", 0.1281, 0.248, 0.2972], ["Ru", "4i", 0.1181, 0, 0.7829], ["Pt", "4i", 0.375, 0, 0.1801]], "relaxed_in": "r²SCAN", "starting_structure": "a calculated one from the Alexandria database"}, "values": {"plasma_frequency_eV": 4.55, "rms_fermi_velocity_1e5_m_per_s": 4.34, "resistivity_times_mean_free_path_1e-16_ohm_m2": 11.1, "lowest_plasma_frequency_eV": 3.43, "highest_plasma_frequency_eV": 5.94, "resistivity_times_mean_free_path_along_best_axis_1e-16_ohm_m2": 6.67, "resistivity_times_mean_free_path_along_worst_axis_1e-16_ohm_m2": 18.9}, "ground_state": {"method": "r²SCAN", "program": "dft", "energy_above_hull_meV_per_atom": 71, "magnetic_order": "none"}, "notes_on_the_results": {"notes": ["The plasma frequency is 5.94 eV along b, 3.90 at 25° from the normal to the ab plane and 3.43 at 2° from [10−1], with a root mean square of 4.55. On their own k-mesh, these sums have 0.68 states per eV and atom at the Fermi level.", "The resistivity times λ is 6.67 × 10⁻¹⁶ Ω m² along b, 14.6 at 26° from the normal to the ab plane and 18.9 along [10−1], with a harmonic mean of 11.1."]}, "run_times": {"this_property": ["r²SCAN single point with band energies, 5 runs (8 atoms, 360 k-points): from 10 s (bands at 320 k-points) to 32 s (bands at 1,234 k-points) on 16 vCPUs (Intel Xeon), summing to 87 s.", "BoltzTraP2, band interpolation and Boltzmann transport, 3 runs (8 atoms): from 6 s (6 bands, 167 irreducible k-points) to 15 s (7 bands, 1,234 irreducible k-points) on 4 vCPUs (AMD EPYC), summing to 29 s.", "Together these used 25 vCPU-minutes."]}}